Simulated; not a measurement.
{"formula": "Rb2Pb4O7", "space_group": "P-1", "property": "electric field gradients and quadrupole couplings", "method": {"name": "r²SCAN", "program": "dft", "known_error": "In our tests on 74 crystals, 83 quadrupole couplings of various elements lay typically 10% from the measured ones, and within 25% four times in five, though small ones can be far off."}, "notes": ["The gradients are for atoms at rest. Vzz is the tensor's principal value of largest size. A coupling is the size of eQVzz/h, for the isotope's tabulated quadrupole moment Q (Stone, IAEA, INDC(NDS)-0833, 2021). A site's number counts its element's sites in the structure's order.", "Spin–orbit coupling is left out, which can move the gradients at and beside Pb. In our tests it moved some heavy elements' by next to nothing, and Bi's in Bi₂Se₃ by over half.", "We haven't compared a gradient at Pb1, Pb2, Pb3 and Pb4 with measurement, so the known error doesn't cover it.", "The remaining notes are on the crystal's structure and ground state.", "The gap in r²SCAN is typically 20 to 30% too narrow, by our tests."], "caution": "Some of these results are doubtful; see the notes after them.", "structure": {"cell": {"a": 6.685, "b": 7.393, "c": 10.446, "alpha": 101.59, "beta": 99.19, "gamma": 90.01}, "sites": [["Rb", "2i", 0.0764, 0.3309, 0.3148], ["Rb", "2i", 0.4185, 0.6685, 0.685], ["Pb", "2i", 0.0924, 0.8512, 0.3755], ["Pb", "2i", 0.2423, 0.1079, 0.9678], ["Pb", "2i", 0.2659, 0.6622, 0.0635], ["Pb", "2i", 0.4043, 0.1494, 0.6237], ["O", "2i", 0.0463, 0.8464, 0.1668], ["O", "2i", 0.1497, 0.9376, 0.5965], ["O", "2i", 0.1542, 0.3365, 0.6197], ["O", "2i", 0.2277, 0.8115, 0.9043], ["O", "2i", 0.3412, 0.6614, 0.3666], ["O", "2i", 0.3517, 0.0626, 0.4043], ["O", "2i", 0.4621, 0.1556, 0.8328]], "relaxed_in": "r²SCAN", "starting_structure": "a calculated one from the Materials Project"}, "values": {"sites": {"Rb1": {"Vzz_1e21_V_per_m2": 6.47, "asymmetry": 0.34, "Vzz_axis": "at 86° to its shortest bond (to O)", "isotope": "87Rb", "quadrupole_coupling_size_MHz": 20.9, "highest_NQR_line_MHz": 10.6}, "Rb2": {"Vzz_1e21_V_per_m2": 6.41, "asymmetry": 0.44, "Vzz_axis": "at 90° to its shortest bond (to O)", "isotope": "87Rb", "quadrupole_coupling_size_MHz": 20.7, "highest_NQR_line_MHz": 10.7}, "Pb1": {"Vzz_1e21_V_per_m2": 12.0, "asymmetry": 0.6}, "Pb2": {"Vzz_1e21_V_per_m2": -42.0, "asymmetry": 0.3}, "Pb3": {"Vzz_1e21_V_per_m2": -43.8, "asymmetry": 0.16}, "Pb4": {"Vzz_1e21_V_per_m2": 12.9, "asymmetry": 0.42}, "O1": {"Vzz_1e21_V_per_m2": -8.51, "asymmetry": 0.74, "isotope": "17O", "quadrupole_coupling_size_MHz": 5.27, "highest_NQR_line_MHz": 1.45}, "O2": {"Vzz_1e21_V_per_m2": -5.23, "asymmetry": 0.13, "isotope": "17O", "quadrupole_coupling_size_MHz": 3.24, "highest_NQR_line_MHz": 0.968}, "O3": {"Vzz_1e21_V_per_m2": -10.1, "asymmetry": 0.85, "isotope": "17O", "quadrupole_coupling_size_MHz": 6.27, "highest_NQR_line_MHz": 1.7}, "O4": {"Vzz_1e21_V_per_m2": 5.95, "asymmetry": 0.51, "isotope": "17O", "quadrupole_coupling_size_MHz": 3.68, "highest_NQR_line_MHz": 1.06}, "O5": {"Vzz_1e21_V_per_m2": -8.57, "asymmetry": 0.97, "isotope": "17O", "quadrupole_coupling_size_MHz": 5.31, "highest_NQR_line_MHz": 1.41}, "O6": {"Vzz_1e21_V_per_m2": -5.05, "asymmetry": 0.2, "isotope": "17O", "quadrupole_coupling_size_MHz": 3.13, "highest_NQR_line_MHz": 0.931}, "O7": {"Vzz_1e21_V_per_m2": -8.53, "asymmetry": 0.73, "isotope": "17O", "quadrupole_coupling_size_MHz": 5.28, "highest_NQR_line_MHz": 1.46}}}, "ground_state": {"method": "r²SCAN", "program": "dft", "energy_above_hull_meV_per_atom": 0, "magnetic_order": "none"}, "notes_on_the_results": {"notes": ["Where the asymmetry is near 1, Vzz's sign and axis say little."]}, "run_times": {"this_property": ["r²SCAN single point with electric field gradients (26 atoms, 90 k-points): 25 s on 16 vCPUs (AMD EPYC)."]}}